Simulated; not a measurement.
{"title": "GeI₂ leaving (*Si)GeI₃, on Si(111), with one H on each top Si atom", "sort": "elimination of a divalent product", "process": "chemical etching, by neutral molecules or atoms in a vacuum, with no ions, light or solvent", "equation": "(*Si)GeI₃ → *SiI + GeI₂(g)", "notation": "A star marks an atom that is bound to the rest of the solid, a dot a dangling bond, and (g) one molecule or atom in the gas.", "surface": "Si(111), with one H on each top Si atom. In place of one H, a further Ge atom with I, I and I was bound to the surface.", "series": [{"series": "A surface atom hands back one end group and leaves with two (the surface: Si(111), with one H on each top Si atom; the site: 1; the atom's end groups: X₃; the atom's bonds to the solid: 1; the added atom: Ge; the group that moves: X)", "what_changes": "the halogen X", "here": "I"}], "method": {"slab": "The slab was cut from the bulk crystal, with 3 bilayers and an H-capped back. The lowest bilayer and its H are held. For this record DFT relaxed all but the 27 held atoms of the slab's 75 (GeSi₅₄H₁₇I₃), in a periodic cell of 11.53 by 11.53 Å at 120° (1.15 nm²) that is 27.5 Å high. The cell's sides and the held atoms' places were set beforehand, with our DFT code, another plane-wave PAW code.", "dft": "Plane-wave PAW DFT in VASP 6.6.1, with a cutoff of 500 eV, a 2×2 mesh of k-points shifted from Γ by 0.5 and 0.5 of a step, Gaussian smearing of 0.01 eV and a dipole correction. Each gas is one molecule in a box, at the same cutoff. The PAW datasets are VASP's Ge_d, H_GW, I and Si, whose projectors are applied in real space on slabs. Structures were converged on r²SCAN+rVV10's own forces, to 0.03 eV/Å unless a doubt says otherwise, by our optimiser, in which a learned potential only chooses the next point. Each energy is then a single point from a fresh start, with its total moment held at a whole number. Where a closed shell on a slab had orbitals that polarise easily, or a narrow gap, a start with opposed moments was tried too, and a triplet if that won, if the gap was narrow or, in r²SCAN+rVV10, if one atom had filled and empty levels close together. A molecule with a small gap was tried at other total moments. Other methods began from r²SCAN+rVV10's moments, and on a slab kept an open shell's total. The lowest state is given, and that search can miss a lower one. The values in HSE06-D3(BJ), rev-vdW-DF2 and RPBE are such single points on r²SCAN+rVV10's structures, and not those methods' own minima or saddles. RPBE has no dispersion term, so can put a state that dispersion binds, as it does a large adsorbed molecule, far too high. Short launches in RPBE start each run, seed its spins, and print the charges of r²SCAN+rVV10's orbitals, which they then hold still. Their energies and forces, of which VASP can warn, aren't used. HSE06's exact exchange is on VASP's coarser grid (PRECFOCK = Fast), which by an estimate puts about 1% of such cases off by 0.02 to 0.05 eV, or over 10% of a small value.", "search": "Paths were searched with the potential PET-MAD (PET-MAD-S 1.6, learned from r²SCAN without spin), with D3(BJ) added. From 3 choices of reacting atoms it relaxed 118 poses with the bonds half made, tried to climb from 13 of them to saddles, and drove the bonds from 10 other starts, and found 13 paths, repeats included. 3 of the lowest paths were then tried in DFT. The record gives the lowest, preferring those without side reactions. Each saddle has a negative curvature in DFT, and was followed down on both sides. A lower path, or another reaction altogether, may exist. Beside those counts, a second search from 29 new starts, with another learned potential, offered DFT two further paths. The lowest product was also sought by a second search, from new starts.", "clusters": "A value “on a cluster” is the slab's in HSE06-D3(BJ), plus the named method's less HSE06-D3(BJ)'s on H9GeI3Si4, which is cut from each structure around the reacting atoms, with H on its 9 cut bonds. A gas is its own cluster. Those runs are PySCF's, all-electron and scalar-relativistic (X2C), with density fitting and no counterpoise correction. The functionals are in x2c-TZVPPall with added diffuse functions, and the VV10 and rVV10 terms are evaluated on densities that were converged without them. Whatever the cluster leaves out, such as most of a molecule's binding by dispersion, stays the hybrid's. As a test of the cut, the change from r²SCAN+rVV10 to HSE06-D3(BJ) in the barrier differs by 0.02 eV between cluster and slab, or 2% of that value. In six steps of deposition, ωB97M-V's values on a cluster lay a mean 0.07 eV (6%) from its values on the whole slab in our DFT code, mostly binding more, and 0.19 eV (25%) for one adsorption.", "zero_point_terms": "They are harmonic, from the vibrations of 8 atoms at and around the reacting bonds, with all the others held. DFT's are from central differences of 0.03 Å, which soften the turning of an X–H, so that a free H₂'s or HF's reads up to about 200i cm⁻¹. "}, "known_errors": ["Against seven measured activation energies of eliminations from silanes, halodisilanes and germanes in the gas, r²SCAN+rVV10 with zero-point terms was off by 0.18 eV on average (8%), and missed our mark on the changes between like reactions (0.28 eV off, or about 100% of their mean size). On those molecules ωB97M-V (7%) and CCSD(T) (5%) met our marks. Taking SiF₂, SiCl₂, GeCl₂ or GeBr₂ out of a whole dimer on a perfect (100) terrace needed about twice the energy that their measured desorption temperatures imply (2.1 eV or 93% more, for an assumed prefactor of 10¹⁴ per second), which missed our mark, so a real face probably loses them by another route. These checks, and any counts of repeated searches, are from calculations in our DFT code, another code. The quickest 26 of 28 steps that were searched afresh in both codes had the same sort of outcome, though in one a search found only a part of the path. Their r²SCAN+rVV10 barriers and other energies differed by a mean 0.018 eV (under 2%), and by at most 0.05 eV but for two reaction energies (0.13 and 0.28 eV), whose searches probably found different products. The other 2 weren't compared.", "In a random 44 steps with a whole barrier, a harder search from another seed moved that by a mean 0.04 eV (3%), and lowered no highest saddle by over 0.05 eV, but in two it found only a barrier 0.3 or 0.5 eV (5 or 48%) higher. Of eight with a partial or stray path, it lowered one by 1.05 eV (75% of those barriers' mean). Of 11 with no barrier, it gave a saddle in one. ", "Energies are electronic ones, extrapolated to no smearing, with no zero-point, thermal or entropy terms and no spin–orbit coupling. They hold for this slab and coverage, and the slab's size wasn't varied for this case."], "reacting_bonds": {"mechanism_searched": "The reacting Ge atom hands I to the Si atom below it, and leaves.", "site_and_mechanism": "directly", "bonds_to_form": ["Si46–I73"], "bonds_to_break": ["Ge72–I73", "Ge72–Si46"]}, "outcome": "One saddle was found on the path. After that the new bonds are made, but what leaves had to be dragged off, and fell back when it was let go, so the path's end is no minimum.", "values": [{"quantity": "barrier", "definition": "The energy of the saddle less that of the surface before the step.", "eV": {"r²SCAN+rVV10": 0.99, "HSE06-D3(BJ)": 1.06, "rev-vdW-DF2": 0.79, "RPBE": 0.82, "ωB97M-V on a cluster": 1.12}, "agreement": "The slab's 3 methods with dispersion span 0.27 eV, or 27% of r²SCAN+rVV10's value.", "zero_point_term_to_add_eV": {"r²SCAN+rVV10": -0.02}}, {"quantity": "reaction energy", "definition": "The energy of the products apart less that of the surface before the step. It's negative where the step releases energy. The surface after was relaxed from this path's end, and may not be in its lowest form.", "eV": {"r²SCAN+rVV10": 0.75, "HSE06-D3(BJ)": 1.06, "rev-vdW-DF2": 0.6, "RPBE": -0.26, "ωB97M-V on a cluster": 0.83}, "agreement": "The slab's 3 methods with dispersion agree on the sign, and span 0.46 eV, or 61% of r²SCAN+rVV10's value. RPBE, without dispersion, has the opposite sign to r²SCAN+rVV10.", "zero_point_term_to_add_eV": {"r²SCAN+rVV10": -0.02}}], "rate_constants": {"about": "log₁₀ of rates in s⁻¹ over one saddle at one site, by harmonic transition-state theory. Each takes its method's energies, and r²SCAN+rVV10's quantum vibrations of the atoms that the zero-point terms cover, with those under 50 cm⁻¹ raised to that. The spread is that of the methods with dispersion. It isn't the whole error, since tunnelling, other paths, anharmonic motion and the other atoms' entropy are left out. None is given where a barrier is too low for the theory, or from a molecule that the method binds by under 3kT. They haven't been checked against measurements, and aren't rates of growth or etching.", "tables": [{"of": "From the surface before the step over the saddle.", "rates": [{"celsius": 25, "log10_per_second": {"r²SCAN+rVV10": -3.9, "HSE06-D3(BJ)": -5.1, "rev-vdW-DF2": -0.6, "RPBE": -1.1, "ωB97M-V on a cluster": -6.2}, "spread_in_decades": 5.6}, {"celsius": 250, "log10_per_second": {"r²SCAN+rVV10": 3.3, "HSE06-D3(BJ)": 2.6, "rev-vdW-DF2": 5.1, "RPBE": 4.8, "ωB97M-V on a cluster": 1.9}, "spread_in_decades": 3.2}, {"celsius": 600, "log10_per_second": {"r²SCAN+rVV10": 7.1, "HSE06-D3(BJ)": 6.6, "rev-vdW-DF2": 8.2, "RPBE": 8.0, "ωB97M-V on a cluster": 6.3}, "spread_in_decades": 1.9}]}]}, "notes": ["Where two minima follow each other on the path, the saddle between them wasn't located. They can differ in conformation or in bonding.", "A separate search over sites and conformers found no product of this equation alone that lies more than 0.05 eV below this path's."], "states": {"about": "All of these are r²SCAN+rVV10's, unless a key names another method. An atom's number is its place in the cell, and a bonded neighbour is any atom within about 1.3 times the sum of the covalent radii, which at a saddle can be a mere contact. Energies count from the surface before the step, with any arriving gas far away. An imaginary wavenumber is from DFT's curvature along a direction that the optimiser's model gave, so its size is roughly a lower limit. A slab's gap and edges are those of the whole thin slab at its k-points, surface states and underside included, so they aren't the material's own. Those points omit Γ, so they can overstate even the slab's gap, and serve only to compare states. Where a molecule has no bound empty level, its LUMO is a state of its box. The dipole is the whole cell's, and is positive where its positive end is on top. Bader's charges are left out where their basins were doubtful, and on a slab with covalent bonds between like atoms, where their signs can mislead. Hirshfeld's are on another scale, and are usually several times smaller. ", "in_order": [{"state": "the surface before the step", "is": "a minimum", "energy_eV": 0.0, "lengths_Å": {"Si46–I73": 4.2, "Ge72–I73": 2.55, "Ge72–Si46": 2.45}, "bonded_neighbours_Å": {"Si46": "Si43 2.36, Si37 2.36, Si45 2.36, Ge72 2.45", "Ge72": "Si46 2.45, I74 2.55, I73 2.55, I75 2.55", "I73": "Ge72 2.55"}, "hirshfeld_charges_e": {"Si46": 0.02, "Ge72": 0.17, "I73": -0.03}, "gap_eV": {"r²SCAN+rVV10": 1.41, "HSE06-D3(BJ)": 1.84}, "band_edges_from_the_vacuum_eV": {"r²SCAN+rVV10": {"highest_filled": -5.56, "lowest_empty": -4.14}, "HSE06-D3(BJ)": {"highest_filled": -5.81, "lowest_empty": -3.97}}, "dipole_e_Å": -0.32}, {"state": "the path's start", "is": "a minimum", "energy_eV": 0.03, "lengths_Å": {"Si46–I73": 4.23, "Ge72–I73": 2.55, "Ge72–Si46": 2.47}}, {"state": "the saddle", "is": "a saddle", "energy_eV": 0.99, "lengths_Å": {"Si46–I73": 3.02, "Ge72–I73": 2.7, "Ge72–Si46": 2.75}, "angles_deg": {"Ge72–I73–Si46": 57, "Ge72–Si46–I73": 55}, "bonded_neighbours_Å": {"Si46": "Si43 2.35, Si45 2.36, Si37 2.38, Ge72 2.75, I73 3.02", "Ge72": "I75 2.59, I74 2.59, I73 2.70, Si46 2.75", "I73": "Ge72 2.70, Si46 3.02"}, "hirshfeld_charges_e": {"Si46": 0.07, "Ge72": 0.15, "I73": 0.01}, "gap_eV": {"r²SCAN+rVV10": 0.96, "HSE06-D3(BJ)": 1.37}, "dipole_e_Å": -0.47}, {"state": "intermediate 1", "is": "a minimum", "energy_eV": 0.28, "lengths_Å": {"Si46–I73": 2.51, "Ge72–I73": 3.13, "Ge72–Si46": 4.53}}, {"state": "the path's end", "is": "no minimum, but the point to which the atoms were dragged", "energy_eV": 0.6, "lengths_Å": {"Si46–I73": 2.49, "Ge72–I73": 4.21, "Ge72–Si46": 6.19}}, {"state": "the surface after the step", "is": "a minimum", "lengths_Å": {"Si46–I73": 2.48}, "bonded_neighbours_Å": {"Si46": "Si45 2.34, Si43 2.34, Si37 2.34, I73 2.48", "I73": "Si46 2.48"}, "hirshfeld_charges_e": {"Si46": 0.05, "I73": -0.03}, "gap_eV": {"r²SCAN+rVV10": 1.43, "HSE06-D3(BJ)": 1.85}, "band_edges_from_the_vacuum_eV": {"r²SCAN+rVV10": {"highest_filled": -5.22, "lowest_empty": -3.79}, "HSE06-D3(BJ)": {"highest_filled": -5.48, "lowest_empty": -3.63}}, "dipole_e_Å": -0.1}, {"state": "the leaving gas", "is": "a molecule of GeI₂", "bonded_neighbours_Å": {"Ge72": "I75 2.56, I74 2.56"}, "hirshfeld_charges_e": {"Ge72": 0.24}, "homo_lumo_gap_eV": {"r²SCAN+rVV10": 2.62, "HSE06-D3(BJ)": 3.25}}]}, "structures": {"about": "Positions in Å of the reacting groups and the atoms that hold them, with the vacuum along +z. The minima and saddles are r²SCAN+rVV10's. The slab is periodic in its plane, so two bonded atoms may be printed a cell apart.", "the path's start": "Si37 5.78 5.56 13.83; Si43 1.91 5.56 13.83; Si45 3.84 2.20 13.83; Si46 3.84 4.44 14.58; Ge72 3.84 4.45 17.06; I73 5.86 5.59 18.12; I74 1.84 5.63 18.12; I75 3.81 2.14 18.12", "the saddle": "Si37 5.75 5.54 13.81; Si43 1.88 5.55 13.82; Si45 3.84 2.19 13.82; Si46 3.80 4.42 14.58; Ge72 2.78 3.61 17.00; I73 4.76 5.42 17.27; I74 1.07 4.65 18.64; I75 3.77 1.64 18.35", "the surface after the step": "Si37 5.78 5.55 13.76; Si43 1.91 5.55 13.76; Si45 3.85 2.20 13.76; Si46 3.85 4.44 14.47; I73 3.83 4.44 16.95"}, "run_times": ["relaxations with the learned potential PET-MAD and D3(BJ) (75 atoms): 35 s on 8 vCPUs (AMD EPYC).", "search for the step's paths with the learned potential PET-MAD and D3(BJ) (75 atoms): 1,033 s on 16 vCPUs (AMD EPYC).", "starts for a second search with the learned potential PET-MAD and D3(BJ) (75 atoms): 195 s on 8 vCPUs (AMD EPYC).", "searches for saddles and their ends with a learned potential, and not DFT (75 atoms): 21 s on one shared H100.", "single points on a second search's paths with the learned potential PET-MAD and D3(BJ) (75 atoms): 52 s on 4 vCPUs (AMD EPYC).", "search for the lowest product with the learned potential PET-MAD and D3(BJ) (75 atoms): 109 s on 16 vCPUs (AMD EPYC).", "first guesses at the step's saddles with the learned potential PET-MAD and D3(BJ) (75 atoms): 210 s on 16 vCPUs (AMD EPYC).", "relaxations with a learned potential, and not DFT (72 atoms): 5 s on one shared H100.", "checks of the proposed structures with the learned potential PET-MAD and D3(BJ) (75 atoms): 26 s on 8 vCPUs (AMD EPYC).", "single points of a molecule or a capped cluster in HSE06-D3(BJ), ωB97M-V, r²SCAN+rVV10, in a triple-zeta basis, in PySCF, 2 runs (17 atoms): 245 to 249 s each on 16 vCPUs (AMD EPYC).", "single points of a molecule or a capped cluster in HSE06-D3(BJ), ωB97M-V, r²SCAN+rVV10, in a triple-zeta basis, in PySCF, 2 runs (3 to 14 atoms): 53 to 81 s each on 8 vCPUs (AMD EPYC)."]}